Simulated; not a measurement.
{"formula": "Ba3Fe2Ge4O14", "space_group": "C2", "property": "relaxed structure and formation energy", "method": {"name": "r²SCAN+U (U = 2.5 eV on Fe)", "program": "dft", "known_error": "On oxides and halides with a U in our tests, it missed measured formation enthalpies by 0.03 eV per atom and volumes by 1% on average. Its competing phases and elements may have used one too. Put on one zero, their energies agreed within 0.13 meV per atom in nine of ten, but about one magnetic run in fifty ended in another state."}, "notes": ["The hull is built from a list of measured and predicted phases of these elements, in the same method. Most of those were relaxed by a learned potential and then loosely by DFT, which in a few left the potential's cell as it was.", "The energies of the metals with a U, and of O₂, F₂ and Cl₂, each have a shift that is fitted to measured formation enthalpies.", "A label such as Ba1 counts that element's sites, in the structure's order.", "The formation energy is relative to bcc Ba, Fe's fitted energy, diamond Ge and O₂'s fitted energy.", "Our list of phases has no other structure of this formula, so none was compared.", "The relaxed crystal is itself among the listed phases, one from the Materials Project.", "In our tests on oxides, the gap in r²SCAN with a U missed measured ones by 0.5 eV on average, and was about as often too wide as too narrow.", "r²SCAN+U can choose the wrong magnetic order, or give one to a crystal that really has none."], "values": {"formation_energy_eV_per_atom": -2.313, "energy_above_hull_meV_per_atom": 4, "band_gap_eV": 2.69, "gap_is_direct": false, "least_direct_gap_eV": 2.71, "density_g_per_cm3": 5.17, "volume_Å3_per_atom": 14.49, "magnetic_order": "ferrimagnetic", "kind_of_order_is_decided_in_this_method": true, "net_moment_μB_per_formula_unit": 0.0, "dimensions_of_bonding": 3, "is_polar": true, "nearest_neighbours_Å": {"Ge–O": 1.71, "Fe–O": 1.84, "Ba–O": 2.58}, "neighbours": {"Ba1": "8 O (6 at 2.64 to 2.77 and 2 at 3.18 Å) [2 more O at 3.79 Å]", "Ba2": "8 O at 2.58 to 2.96 Å", "Fe1": "6 O (2 at 1.94, 2 at 2.10 and 2 at 2.11 Å) [FeO₆ octahedron, angles 85 to 97°]", "Fe2": "4 O (2 at 1.84 and 2 at 1.98 Å) [FeO₄, with angles of 99, 103, 104 and 138°]", "Ge1 and Ge2": "4 O at 1.71 to 1.82 Å [GeO₄ tetrahedron, angles 102 to 130°]", "O1 and O4": "1 Ge at 1.73 Å, 1 Fe at 2.10 to 2.11 Å (Ge–O–Fe 120 to 129°) and 1 Ba at 2.64 to 2.65 Å", "O2": "2 Fe at 1.84 and 1.94 Å (120° apart) and 1 Ba at 2.58 Å", "O3": "1 Ge at 1.75 Å, 1 Fe at 1.98 Å (Ge–O–Fe 130°) and 2 Ba at 2.74 and 2.92 Å", "O5": "2 Ge at 1.79 and 1.82 Å (129° apart) and 2 Ba at 2.80 and 3.18 Å", "O6": "1 Ge at 1.71 Å and 3 Ba (2 at 2.73 and 1 at 2.77 Å)", "O7": "2 Ge at 1.79 and 1.82 Å (130° apart) and 2 Ba at 2.82 and 2.96 Å"}, "shortest_distances_of_other_pairs_Å": {"Ge–Ge": 3.26, "Fe–Fe": 3.28, "Fe–Ge": 3.31, "Ba–Fe": 3.55, "Ba–Ge": 3.59}, "lowest_mixture_of_other_formulas": [{"formula": "BaGeO3", "space_group": "C2/c", "share_of_atoms": 0.58, "formation_energy_eV_per_atom": -2.59, "structure_is_from": "OQMD"}, {"formula": "Fe2O3", "space_group": "R-3c", "share_of_atoms": 0.217, "formation_energy_eV_per_atom": -1.703, "structure_is_from": "the Materials Project"}, {"formula": "BaGe4O9", "space_group": "P321", "share_of_atoms": 0.203, "formation_energy_eV_per_atom": -2.192, "structure_is_from": "the Materials Project"}], "energy_above_that_mixture_meV_per_atom": 4}, "structure": {"cell": {"a": 14.935, "b": 8.477, "c": 5.266, "beta": 90.91}, "sites": [["Ba", "2a", 0, 0, 0], ["Ba", "4c", 0.2066, 0.6417, 0.9925], ["Fe", "2a", 0, 0.4354, 0], ["Fe", "2b", 0, 0.6655, 0.5], ["Ge", "4c", 0.1238, 0.3109, 0.4878], ["Ge", "4c", 0.168, 0.9341, 0.5091], ["O", "4c", 0.055, 0.259, 0.2347], ["O", "4c", 0.0588, 0.5869, 0.2225], ["O", "4c", 0.0866, 0.8173, 0.6517], ["O", "4c", 0.1047, 0.438, 0.737], ["O", "4c", 0.1547, 0.1263, 0.6435], ["O", "4c", 0.1701, 0.9327, 0.1854], ["O", "4c", 0.2286, 0.3714, 0.345]], "relaxed_in": "r²SCAN+U (U = 2.5 eV on Fe)", "before_relaxation": {"source": "a calculated one from the Materials Project", "space_group": "C2", "cell": {"a": 15.041, "b": 8.621, "c": 5.349, "beta": 90.8}, "sites": [["Ba", "2a", 0, 0, 0], ["Ba", "4c", 0.2071, 0.6361, 0.9958], ["Fe", "2a", 0, 0.4282, 0], ["Fe", "2b", 0, 0.6613, 0.5], ["Ge", "4c", 0.1233, 0.3034, 0.4937], ["Ge", "4c", 0.1667, 0.9261, 0.5085], ["O", "4c", 0.0531, 0.2563, 0.2415], ["O", "4c", 0.0601, 0.581, 0.2249], ["O", "4c", 0.0862, 0.8101, 0.6575], ["O", "4c", 0.1073, 0.4258, 0.7495], ["O", "4c", 0.153, 0.1168, 0.6457], ["O", "4c", 0.1682, 0.9276, 0.186], ["O", "4c", 0.2292, 0.3609, 0.3501]]}}, "notes_on_the_results": {"notes": ["DFT reaches this structure both by itself and after a learned potential has taken the relaxation's first steps. No distortion of lower symmetry was looked for, except any that an order of spins or orbitals brings, so the crystal may be unstable against one.", "Through its 8 O, each Ba shares edges with 4 Ba, 1 Fe and 2 Ge, and corners with 2 Fe and 6 Ge. Through its 6 O, Fe1 shares edges with 3 Ba, and corners with 2 Fe (Fe–O–Fe 120°) and 4 Ge. Through its 4 O, Fe2 shares corners with 6 Ba, 2 Fe (Fe–O–Fe 120°) and 2 Ge. Through its 4 O, Ge1 shares corners with 6 Ba, 2 Fe and 2 Ge (Ge–O–Ge 129 to 130°). Through its 4 O, Ge2 shares edges with 3 Ba, and corners with 3 Ba, 1 Fe and 2 Ge (Ge–O–Ge 129 to 130°).", "Occupations of the d shells' natural orbitals, out of 1 for each spin, with U = 2.5 eV on Fe: Fe1, majority 1.00 × 2, 0.99 × 3 and minority 0.28, 0.22, 0.10, 0.09, 0.08; Fe2, majority 1.00, 0.99 × 3, 0.98 and minority 0.25, 0.21, 0.16 × 2, 0.08.", "The band gap runs from the top of the valence bands at Γ in the spin of the positive moments to the bottom of the conduction bands at Γ in the other. The least direct gap within one spin lies at Γ."]}, "run_times": {"relaxation_and_ground_state": ["The learned potential PET-OMat, first guess at the structure, which DFT may not use (23 atoms): 12 s on 4 vCPUs (AMD EPYC).", "r²SCAN+U single point, 8 runs (23 atoms): from 15 s (24 k-points, light settings) to 56 s (32 k-points, spin-polarised) on 4 vCPUs, summing to 4.5 min.", "r²SCAN+U single point, 19 runs (spin-polarised): from 13 s (23 atoms, 36 k-points, light settings) to 2.1 min (46 atoms, 72 k-points) on 16 vCPUs (AMD EPYC), summing to 11 min.", "r²SCAN+U relaxation, 4 runs (spin-polarised): from 28 s (23 atoms, 32 k-points, 6 steps) to 77 s (46 atoms, 16 k-points, 9 steps) on 16 vCPUs (AMD EPYC), summing to 2.9 min.", "r²SCAN+U single point with band energies, 2 runs (23 atoms, 144 k-points, spin-polarised): 46 s (bands at 11 k-points) and 74 s (bands at 76 k-points) on 16 vCPUs (AMD EPYC).", "Together these used 4.5 vCPU-hours."]}}